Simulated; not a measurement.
{"formula": "KGd2CuS4", "space_group": "Cmcm", "property": "effective masses", "method": {"name": "r²SCAN without spin–orbit coupling or phonons, as the bare bands' conductivity masses, averaged over each edge's carriers at 300 K", "program": "The DFT code and BoltzTraP2 26.3.1", "known_error": "We have no test on magnets, whose masses depend strongly on the functional."}, "notes": ["A carrier's mass is the harmonic mean over directions.", "The distance to the next band is the least at one k-point, among the states within 0.1 eV of the edge.", "Spin–orbit coupling on its heavy atoms can change the masses markedly.", "The moments are held in their order, which a real crystal may have lost at 300 K. Another order, even of nearly the same energy, can halve or double a heavy mass.", "Coordinates of k are in the reciprocal axes of the conventional cell.", "The remaining notes are on the crystal's structure and ground state.", "The gap in r²SCAN is typically 20 to 30% too narrow, by our tests.", "r²SCAN can choose the wrong magnetic order, or give one to a crystal that really has none."], "values": {"electron_mass_mₑ": 0.78, "electron_masses_by_direction_mₑ": {"along a": 0.38, "along b": 1.1, "along c": 3.5}, "electron_density_of_states_mass_mₑ": 1.1, "effective_density_of_conduction_states_at_300_K_per_cm3": 2.9e+19, "conduction_bottom_at": "zone-boundary point k = (0, 1, 0)", "distance_to_the_next_conduction_band_of_its_spin_eV": 0.0, "hole_mass_mₑ": 1.1, "hole_masses_by_direction_mₑ": {"along a": 0.5, "along c": 1.8, "along b": 8.3}, "hole_density_of_states_mass_mₑ": 1.6, "effective_density_of_valence_states_at_300_K_per_cm3": 5.1e+19, "valence_top_at": "Γ", "distance_to_the_next_valence_band_of_its_spin_eV": 0.06}, "structure": {"cell": {"a": 3.986, "b": 13.591, "c": 13.768}, "sites": [["K", "4c", 0, 0.1078, 0.25], ["Gd", "8f", 0, 0.3655, 0.0623], ["Cu", "4c", 0, 0.8366, 0.25], ["S", "4a", 0, 0, 0], ["S", "4c", 0, 0.4293, 0.25], ["S", "8f", 0, 0.263, 0.6127]], "relaxed_in": "r²SCAN", "starting_structure": "a calculated one from the Materials Project"}, "ground_state": {"method": "r²SCAN", "program": "dft", "energy_above_hull_meV_per_atom": 0, "magnetic_order": "antiferromagnetic"}, "run_times": {"this_property": ["r²SCAN single point with band energies, 6 runs (16 atoms, 96 k-points, spin-polarised): from 24 s (bands at 19 k-points) to 2.4 min (bands at 320 k-points) on 16 vCPUs (AMD EPYC), summing to 9.0 min.", "BoltzTraP2, band interpolation and Boltzmann transport (16 atoms, 14 bands, 430 irreducible k-points): 27 s on 4 vCPUs (AMD EPYC).", "Together these used 2.4 vCPU-hours."]}}